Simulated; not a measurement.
{"formula": "Sm2Zn6Ge3", "space_group": "P-62m", "property": "Bader charges", "method": {"name": "r²SCAN, with Bader's analysis of the density", "program": "our DFT code", "known_error": "In our tests on ten compounds of lanthanides with 4f in the core, our DFT code's charge on the lanthanide was 0.03 to 0.08 e higher than VASP's, and no other element's differed by more."}, "notes": ["Sites are numbered by element in the order of the structure's list, and are given only where an element's atoms differ by 0.05 e or more.", "A Bader charge is not an oxidation state: in a salt it's usually smaller, and in an alloy it also counts how the atoms share the space.", "Our own script averages the atoms' charges, and gives any maximum of the density on a bond between two like atoms of a non-metal or metalloid to those atoms.", "Electrons between the atoms, as in an electride, count as an atom's unless the density has a maximum there.", "The remaining notes are on the crystal's structure and ground state.", "Sm is calculated as trivalent, with its 4f electrons held in the core, so their moment and levels are left out. Its PAW file is pslibrary's, regenerated with an added f projector that was set by agreement with VASP."], "structure": {"cell": {"a": 7.56, "c": 4.04}, "sites": [["Sm", "2c", "1/3", "2/3", 0], ["Zn", "3f", 0.1893, 0, 0], ["Zn", "3g", 0.7121, 0, 0.5], ["Ge", "3g", 0.3832, 0, 0.5]], "relaxed_in": "r²SCAN", "starting_structure": "a measured one from the Crystallography Open Database"}, "values": {"mean_charges_e": {"Sm": 1.49, "Zn": 0.02, "Ge": -1.05}, "charges_of_unlike_sites_e": {"Zn1": -0.08, "Zn2": 0.13}, "mean_basin_volumes_Å3": {"Sm": 19.4, "Zn": 15.7, "Ge": 22.4}}, "ground_state": {"method": "r²SCAN", "program": "our DFT code", "energy_above_hull_meV_per_atom": 0, "magnetic_order_without_4f_moments": "none"}, "run_times": {"this_property": ["Our DFT code, r²SCAN single point with Bader charges (11 atoms, 588 k-points): 48 s on 4 vCPUs (AMD EPYC)."]}}